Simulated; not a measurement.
{"formula": "KTl2YBr6", "space_group": "R3", "property": "effective masses", "method": {"name": "r²SCAN+rVV10 without spin–orbit coupling or phonons, as the bare bands' conductivity masses, averaged over each edge's carriers at 300 K", "program": "The DFT code and BoltzTraP2 26.3.1"}, "notes": ["A carrier's mass is the harmonic mean over directions.", "The distance to the next band is the least at one k-point, among the states within 0.1 eV of the edge.", "Spin–orbit coupling on its heavy atoms can change the masses markedly.", "Coordinates of k are in the reciprocal axes of the conventional cell.", "The remaining notes are on the crystal's structure and ground state.", "The gap of a halide in r²SCAN+rVV10 is typically 25 to 35% too narrow, by our tests.", "With spin–orbit coupling a gap in r²SCAN+rVV10 is usually too narrow, so it needn't be nearer the real one than the gap without."], "caution": "Some of these results are doubtful; see the notes after them.", "structure": {"cell": {"a": 8.13, "c": 19.047}, "sites": [["K", "3a", 0, 0, 0], ["Tl", "3a", 0, 0, 0.2184], ["Tl", "3a", 0, 0, 0.733], ["Y", "3a", 0, 0, 0.5101], ["Br", "9b", 0.0232, 0.7412, 0.601], ["Br", "9b", 0.077, 0.3517, 0.0994]], "relaxed_in": "r²SCAN+rVV10", "starting_structure": "a calculated one from the Alexandria database"}, "values": {"electron_mass_mₑ": 1.9, "electron_masses_by_direction_mₑ": {"in the ab plane": 2.8, "along c": 1.2}, "electron_density_of_states_mass_mₑ": 7.9, "effective_density_of_conduction_states_at_300_K_per_cm3": 5.6e+20, "conduction_bottom_at": "near k = (0.09, 0.11, 1.44)", "distance_to_the_next_conduction_band_eV": 0.1, "hole_mass_mₑ": 5.6, "hole_masses_by_direction_mₑ": {"in the ab plane": 4.5, "along c": 11}, "hole_density_of_states_mass_mₑ": 5.9, "effective_density_of_valence_states_at_300_K_per_cm3": 3.6e+20, "valence_top_at": "zone-boundary point k = (0, 0, 1.5)", "distance_to_the_next_valence_band_eV": 0.08}, "ground_state": {"method": "r²SCAN+rVV10", "program": "dft", "energy_above_hull_meV_per_atom": 46, "magnetic_order": "none"}, "notes_on_the_results": {"notes": ["The conduction band comes within 0.02 eV of its bottom at the zone-boundary point k = (0, 0, 1.5) too.", "HSE06 puts the conduction bottom at zone-boundary point k = (0, 0.5, 1), so the electrons' masses may differ from these."], "on_the_method": {"known_error": "We have no test on bands as narrow as its holes', whose masses depend strongly on the functional, and whose real carriers often hop as small polarons."}}, "run_times": {"this_property": ["r²SCAN+rVV10 single point with band energies, 3 runs (10 atoms, 3×3×3 k-mesh): from 7 s (bands at 1 k-point) to 29 s (bands at 30 k-points) on 4 vCPUs (Intel Xeon), summing to 57 s.", "r²SCAN+rVV10 single point with band energies, 4 runs (10 atoms, 3×3×3 k-mesh): from 12 s (bands at 224 k-points) to 40 s (bands at 320 k-points) on 16 vCPUs, summing to 91 s.", "BoltzTraP2, band interpolation and Boltzmann transport (10 atoms, 6 bands, 516 irreducible k-points): 23 s on 4 vCPUs (AMD EPYC).", "Together these used 30 vCPU-minutes."]}}